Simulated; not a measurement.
{"formula": "K3GdCl6", "space_group": "P2_1/c", "property": "relaxed structure and formation energy", "method": {"name": "r²SCAN+rVV10", "program": "dft"}, "notes": ["A learned potential took the relaxation's first steps, and DFT finished it. No distortion of lower symmetry was looked for, except any that an order of spins or orbitals brings, so the crystal may be unstable against one.", "The hull is built from a list of measured and predicted phases of these elements, in the same method. Most of those were relaxed by a learned potential and then loosely by DFT, which in a few left the potential's cell as it was.", "A label such as K1 counts that element's sites, in the structure's order.", "The formation energy is relative to bcc K, ferromagnetic hcp Gd and Cl₂ molecules.", "The gap of a halide in r²SCAN+rVV10 is typically 25 to 35% too narrow, by our tests.", "r²SCAN+rVV10 can choose the wrong magnetic order, or give one to a crystal that really has none."], "caution": "Some of these results are doubtful; see the notes after them.", "structure": {"cell": {"a": 7.268, "b": 7.93, "c": 12.537, "beta": 123.03}, "sites": [["K", "2a", 0, 0, 0], ["K", "4e", 0.2098, 0.084, 0.7435], ["Gd", "2d", 0.5, 0, 0.5], ["Cl", "4e", 0.1439, 0.1736, 0.4433], ["Cl", "4e", 0.2614, 0.716, 0.4233], ["Cl", "4e", 0.4032, 0.0587, 0.2655]], "relaxed_in": "r²SCAN+rVV10", "before_relaxation": {"source": "a calculated one from the Open Quantum Materials Database", "space_group": "P2_1/c", "cell": {"a": 7.384, "b": 7.965, "c": 12.686, "beta": 123.3}, "sites": [["K", "2a", 0, 0, 0], ["K", "4e", 0.2103, 0.0845, 0.7435], ["Gd", "2d", 0.5, 0, 0.5], ["Cl", "4e", 0.1467, 0.1733, 0.4409], ["Cl", "4e", 0.2647, 0.7165, 0.425], ["Cl", "4e", 0.4057, 0.0558, 0.2673]]}}, "values": {"formation_energy_eV_per_atom": -2.476, "energy_above_hull_meV_per_atom": 28, "cohesive_energy_eV_per_atom": 3.97, "band_gap_eV": 4.44, "gap_is_direct": false, "least_direct_gap_eV": 4.51, "density_g_per_cm3": 2.67, "volume_Å3_per_atom": 30.29, "magnetic_order": "ferromagnetic", "kind_of_order_is_decided_in_this_method": false, "net_moment_μB_per_formula_unit": 7.0, "dimensions_of_bonding": 3, "is_polar": false, "nearest_neighbours_Å": {"Gd–Cl": 2.66, "K–Cl": 3.02}, "neighbours": {"K1": "6 Cl (2 at 3.02, 2 at 3.04 and 2 at 3.08 Å) [KCl₆ octahedron, angles 83 to 97°]", "K2": "7 Cl at 3.09 to 3.60 Å [1 more Cl at 3.98 Å]", "Gd": "6 Cl (2 at 2.66, 2 at 2.67 and 2 at 2.68 Å) [GdCl₆ octahedron]", "Cl1": "1 Gd at 2.66 Å and 4 K at 3.02 to 3.60 Å", "Cl2": "1 Gd at 2.68 Å and 3 K (1 at 3.08, 1 at 3.16 and 1 at 3.29 Å)", "Cl3": "1 Gd at 2.67 Å and 3 K (1 at 3.04, 1 at 3.09 and 1 at 3.11 Å)"}, "lowest_mixture_of_other_formulas": [{"formula": "K2GdCl5", "space_group": "Pnma", "share_of_atoms": 0.8, "formation_energy_eV_per_atom": -2.558, "structure_is_from": "the Materials Project"}, {"formula": "KCl", "space_group": "Fm-3m", "share_of_atoms": 0.2, "formation_energy_eV_per_atom": -2.288, "structure_is_from": "the Materials Project"}], "energy_above_that_mixture_meV_per_atom": 28}, "notes_on_the_results": {"notes": ["Another structure of this formula, one from the Materials Project in space group P2_1/c too but with its atoms arranged differently, lies 5 meV per atom below the crystal. That structure has a formation energy of −2.482 eV per atom and 29.3 Å³ per atom, and is listed with 40 atoms in its primitive cell. On its own mesh of k-points, that structure's gap is 4.3 eV in r²SCAN+rVV10 (a full calculation may find another magnetic order, and a gap that differs by about 1 eV).", "The magnetic order is undecided, since the lowest states are too close to rank with confidence. The spins lie 7.3 Å or more apart and hardly couple, so they would be paramagnetic at all but the lowest temperatures.", "The gap depends on the order: in r²SCAN+rVV10 and on the same k-points, another state, with opposed spins and no net moment, has a gap that is 0.06 eV wider.", "The band gap runs from the top of the valence bands at Γ in the majority spin to the bottom of the conduction bands at the zone-boundary point k = (0.5, 0, 0) in the other. The least direct gap within one spin lies at the zone-boundary point k = (0.5, 0, 0). Here k is in the reciprocal axes of the conventional cell."], "on_the_method": {"known_error": "On compounds with a large volume per atom in our tests, it missed measured formation enthalpies by 0.06 eV per atom and volumes by 1.7% on average. Its competing phases and elements may have used any of our builds. Put on one zero, their energies agreed within 0.13 meV per atom in nine of ten, but about one magnetic run in fifty ended in another state."}}, "run_times": {"relaxation_and_ground_state": ["The learned potential PET-OMat, first guess at the structure, which DFT may not use (20 atoms): 11 s on 4 vCPUs (AMD EPYC).", "r²SCAN+rVV10 single point, 11 runs (spin-polarised): from 10 s (20 atoms, 12 k-points, light settings) to 44 s (20 atoms, 72 k-points) on 16 vCPUs (Intel Xeon), summing to 3.5 min.", "r²SCAN+rVV10 single point (20 atoms, 12 k-points, spin-polarised, light settings): 24 s on 4 vCPUs (Intel Xeon).", "r²SCAN+rVV10 relaxation (20 atoms, 18 k-points, spin-polarised, 5 steps): 20 s on 16 vCPUs (Intel Xeon).", "r²SCAN+rVV10 single point with band energies, 2 runs (20 atoms, 72 k-points, spin-polarised): 51 s (bands at 55 k-points) and 94 s (bands at 61 k-points) on 16 vCPUs (Intel Xeon).", "Together these used 1.7 vCPU-hours."]}}